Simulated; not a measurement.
{"formula": "TiCoCuSn", "space_group": "F-43m", "property": "Bader charges", "method": {"name": "r²SCAN, with Bader's analysis of the density", "program": "our DFT code", "known_error": "In our tests on over 100 crystals, our DFT code's and VASP's mean charges of an element differed by 0.01 e in the median, and by about 0.3 e at most, in perchlorates, where our DFT code's match a calculation with all the electrons."}, "notes": ["A Bader charge is not an oxidation state: in a salt it's usually smaller, and in an alloy it also counts how the atoms share the space.", "Our own script averages the atoms' charges, and gives any maximum of the density on a bond between two like atoms of a non-metal or metalloid to those atoms.", "The values leave out spin–orbit coupling.", "The remaining notes are on the crystal's structure and ground state.", "r²SCAN puts the magnetic metals Cr, Fe and Co too low in energy beside many of their compounds, so one that has been made can seem unstable, most of all where that element is among its competing phases.", "r²SCAN can choose the wrong magnetic order, or give one to a crystal that really has none."], "caution": "The crystal's structure or ground state is in some doubt; see the notes after the results.", "structure": {"cell": {"a": 6.112}, "sites": [["Ti", "4a", 0, 0, 0], ["Co", "4c", 0.25, 0.25, 0.25], ["Cu", "4d", 0.75, 0.75, 0.75], ["Sn", "4b", 0.5, 0.5, 0.5]], "relaxed_in": "r²SCAN", "starting_structure": "a calculated one from the Open Quantum Materials Database"}, "values": {"mean_charges_e": {"Ti": 1.31, "Co": -0.8, "Cu": -0.4, "Sn": -0.1}, "mean_basin_volumes_Å3": {"Ti": 10.3, "Co": 15.0, "Cu": 13.4, "Sn": 18.4}}, "ground_state": {"method": "r²SCAN", "program": "our DFT code", "energy_above_hull_meV_per_atom": 85, "magnetic_order": "antiferromagnetic"}, "notes_on_the_results": {"notes": ["The remaining notes are on the crystal's structure and ground state.", "In its magnetic order, a distortion strains the crystal by up to 0.3% and shifts atoms by up to 0.01 Å, which is averaged out in the structure that is given.", "Calculated moments can open a gap as narrow as this crystal's in one that is really a metal, as r²SCAN's do in TaSe₂, though a real gap may also be wider."]}, "run_times": {"this_property": ["Our DFT code, r²SCAN single point with Bader charges (8 atoms, 2,048 k-points, spin-polarised): 2.0 min on 16 vCPUs (AMD EPYC)."]}}